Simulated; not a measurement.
{"formula": "Ba3ZnMo2O9", "space_group": "C2", "property": "altermagnetism and spin splitting", "method": {"name": "r²SCAN+U (U = 2.7 eV on Mo)", "program": "dft", "known_error": "Its classing of a given order agreed with a second analysis for all 137 antiferromagnets in our tests, so it is as sure as the calculated order and structure."}, "notes": ["These values belong to the calculated collinear order, which may well not be the real one, and another order would have others.", "The remaining notes are on the crystal's structure and ground state.", "The gap in r²SCAN+U may be too narrow, but a U on Mo or W can also open a gap in a crystal that is really a metal.", "r²SCAN+U can choose the wrong magnetic order, or give one to a crystal that really has none.", "A U can give moments to a compound with one d electron that really has none, as it does the metal SrVO₃, and VO₂, whose ions really pair.", "With a U, an order of the d orbitals can distort a crystal far more than it really does."], "structure": {"cell": {"a": 10.031, "b": 5.724, "c": 7.063, "beta": 90.77}, "sites": [["Ba", "2a", 0, 0, 0], ["Ba", "4c", 0.1664, 0.505, 0.3381], ["Zn", "2b", 0, 0.9985, 0.5], ["Mo", "4c", 0.166, 0.5052, 0.8264], ["O", "2a", 0, 0.5015, 0], ["O", "4c", 0.0867, 0.7478, 0.6749], ["O", "4c", 0.0886, 0.2651, 0.6827], ["O", "4c", 0.1722, 0.0092, 0.3275], ["O", "4c", 0.2469, 0.7272, 0.0016]], "relaxed_in": "r²SCAN+U (U = 2.7 eV on Mo)", "starting_structure": "a calculated one from the Alexandria database"}, "values": {"is_altermagnet": false, "largest_spin_moment_within_a_sphere_μB": 0.49, "best_other_order_less_best_altermagnet_meV_per_magnetic_atom": -23}, "ground_state": {"method": "r²SCAN+U", "program": "dft", "energy_above_hull_meV_per_atom": 14, "magnetic_order": "antiferromagnetic"}, "notes_on_the_results": {"notes": ["In the calculated order, spins are parallel out to 4.12 Å, and opposed in all of the Mo–Mo pairs at 4.16 Å and in all at 5.65 Å. The real crystal's pattern can be another.", "It isn't an altermagnet, since a translation takes one spin's atoms to the other's, which makes the two spins' bands the same at every k-point. Of the orders that were searched, the best altermagnet lies 23 meV per Mo higher. That compares the best order of each sort on the structure and k-points of the search's rougher runs, and so leaves out what each gains by relaxing.", "The remaining notes are on the crystal's structure and ground state.", "The crystal's relaxation began in space group P-3m1 with 15 atoms in the primitive cell, and didn't keep that symmetry."]}}